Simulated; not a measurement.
{"formula": "La2PdAgZn4", "space_group": "Amm2", "property": "relaxed structure and formation energy", "method": {"name": "r²SCAN", "program": "dft", "known_error": "On alloys and other crystals with few anions or none in our tests, it missed measured formation enthalpies by 0.05 eV per atom and volumes by 1.5% on average. Its competing phases and elements may have used any of our builds. Put on one zero, their energies agreed within 0.13 meV per atom in nine of ten, but about one magnetic run in fifty ended in another state."}, "notes": ["A learned potential took the relaxation's first steps, and DFT finished it. No distortion of lower symmetry was looked for, except any that an order of spins or orbitals brings, so the crystal may be unstable against one.", "The hull is built from a list of measured and predicted phases of these elements, in the same method. Most of those were relaxed by a learned potential and then loosely by DFT, which in a few left the potential's cell as it was.", "In our tests the cohesive energies of 22 transition metals missed by 0.4 eV per atom on average, and a compound carries its elements' errors in proportion.", "The states at the Fermi level are averaged over about 0.1 eV.", "A label such as La1 counts that element's sites, in the structure's order.", "The formation energy is relative to double hcp La, fcc Pd (ferromagnetic in r²SCAN, unlike the real metal; the moments lower that metal by about 10 meV per Pd atom), fcc Ag and hcp Zn.", "Our list of phases has no other structure of this formula, so none was compared."], "values": {"formation_energy_eV_per_atom": -0.462, "energy_above_hull_meV_per_atom": 22, "cohesive_energy_eV_per_atom": 3.05, "band_gap_eV": 0.0, "states_at_fermi_level_per_eV_per_atom": 0.47, "unenhanced_sommerfeld_coefficient_mJ_per_K2_per_mol_of_atoms": 1.1, "density_g_per_cm3": 7.73, "volume_Å3_per_atom": 20.23, "magnetic_order": "none", "dimensions_of_bonding": 3, "is_polar": true, "nearest_neighbours_Å": {"Zn–Zn": 2.57, "Pd–Zn": 2.73, "Ag–Zn": 2.76, "La–Pd": 2.87, "La–Ag": 2.96}, "neighbours": {"La1": "3 Pd (1 at 2.87 and 2 at 3.15 Å), 10 Zn (2 at 3.17, 4 at 3.21 and 4 at 3.38 Å), 2 Ag at 3.74 Å and 2 La at 3.89 Å", "La2": "3 Ag (1 at 2.96 and 2 at 3.08 Å), 10 Zn (2 at 3.14, 4 at 3.23 and 4 at 3.42 Å), 2 Pd at 3.71 Å and 2 La at 3.89 Å", "Pd": "6 Zn (4 at 2.73 and 2 at 2.75 Å) and 3 La (1 at 2.87 and 2 at 3.15 Å)", "Ag": "6 Zn at 2.76 Å and 3 La (1 at 2.96 and 2 at 3.08 Å)", "Zn1": "2 Zn at 2.57 and 2.77 Å, 2 Pd at 2.73 Å, 1 Ag at 2.76 Å and 5 La (1 at 3.17, 2 at 3.23 and 2 at 3.38 Å)", "Zn2": "2 Zn at 2.65 and 2.77 Å, 1 Pd at 2.75 Å, 2 Ag at 2.76 Å and 5 La (1 at 3.14, 2 at 3.21 and 2 at 3.42 Å)"}, "lowest_mixture_of_other_formulas": [{"formula": "LaZn4", "space_group": "Cmcm", "share_of_atoms": 0.453, "formation_energy_eV_per_atom": -0.372, "structure_is_from": "the Materials Project"}, {"formula": "LaPdZn", "space_group": "Pnma", "share_of_atoms": 0.338, "formation_energy_eV_per_atom": -0.723, "structure_is_from": "the Materials Project"}, {"formula": "La14Ag51", "space_group": "P-6", "share_of_atoms": 0.159, "formation_energy_eV_per_atom": -0.253, "structure_is_from": "the Materials Project"}, {"formula": "LaPdZn2", "space_group": "Cmcm", "share_of_atoms": 0.049, "formation_energy_eV_per_atom": -0.618, "structure_is_by_analogy": true}], "energy_above_that_mixture_meV_per_atom": 22}, "structure": {"cell": {"a": 7.032, "b": 4.587, "c": 10.037}, "sites": [["La", "2a", 0, 0, 0], ["La", "2b", 0.5, 0, 0.1666], ["Pd", "2a", 0, 0, 0.2856], ["Ag", "2b", 0.5, 0, 0.8721], ["Zn", "4c", 0.1828, 0, 0.711], ["Zn", "4c", 0.3114, 0, 0.4506]], "relaxed_in": "r²SCAN", "before_relaxation": {"source": "a calculated one from the Open Quantum Materials Database", "space_group": "Amm2", "cell": {"a": 7.116, "b": 4.574, "c": 10.124}, "sites": [["La", "2a", 0, 0, 0], ["La", "2b", 0.5, 0, 0.1638], ["Pd", "2a", 0, 0, 0.2866], ["Ag", "2b", 0.5, 0, 0.8699], ["Zn", "4c", 0.1844, 0, 0.7104], ["Zn", "4c", 0.3095, 0, 0.4492]]}}, "notes_on_the_results": {"notes": ["No lower state came from starting with parallel or opposed spins."]}, "run_times": {"relaxation_and_ground_state": ["The learned potential PET-MAD, first guess at the structure, which DFT may not use (8 atoms): 12 s on 4 vCPUs (AMD EPYC).", "r²SCAN single point, 8 runs (8 atoms): from 11 s (240 k-points, light settings) to 35 s (240 k-points, spin-polarised, light settings) on 4 vCPUs (AMD EPYC), summing to 3.2 min.", "r²SCAN single point, 4 runs (16 atoms, spin-polarised, light settings): from 21 s (120 k-points) to 29 s (150 k-points) on 16 vCPUs (AMD EPYC), summing to 1.7 min.", "r²SCAN relaxation, 2 runs (8 atoms): 18 s (240 k-points, 6 steps) and 20 s (576 k-points, 5 steps) on 16 vCPUs (AMD EPYC).", "r²SCAN single point with band energies (8 atoms, 288 k-points, bands at 262 k-points): 20 s on 16 vCPUs (AMD EPYC).", "Together these used 56 vCPU-minutes."]}}